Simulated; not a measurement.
{"material": "amorphous SiO₂/largely crystalline HfO₂ with an oxide layer of 50% Ba and 50% Sc", "family": "dipole layers between amorphous silica and largely crystalline hafnia", "design": {"dopant": "Sc", "codopant": "Ba", "share": 50}, "added_cations_1e14_per_cm2": {"Ba": 3.63, "Sc": 3.63}, "method": "Learned potentials made this structure. NEP89 quenched the two films, and PET-MAD relaxed them, and then, with every mass set to 25 u, melted the middle of the stack at 5000 K, held it at 3200 K for 4.5 ps, cooled it to 1400 K in 9 ps and then to 100 K, and relaxed it. r²SCAN at 500 eV (PAW, Γ point, dipole correction) then relaxed it for up to 12 steps, towards 0.12 eV/Å. Atoms tagged 0 stayed where the potentials put them, and those tagged 2 moved as one body. The undoped stacks' and crystalline oxides' values were calculated beforehand in the DFT code, with the same PAW files. A threshold shift is the vacuum step of a blank, which is the same stack with a layer of HfO₂, less this stack's.", "check_against_measurements": "This method missed its check: for six elements, differences between mean shifts were 0.32 V off, where 0.25 was allowed and predicting no change gives 0.44. That supports a large change's direction, and not its size. The other quantities are unchecked. No measured shift was compared for Ba. Measured with Sc alone, in other stacks: −0.05 V for a whole film of its oxide, with fixed charge taken out (Adachi et al., ECS Transactions 11(4), 157, 2007).", "limits": "There is no silicon channel, gate metal or fixed charge, and the layer was put at the interface by hand. The potentials have no explicit long-range electrostatics. PET-MAD's energies favour large dipoles more than r²SCAN's do, so it probably exaggerates differences between layers. The slab's free faces can set its gap. The melt's height is fixed by an assumed volume for each oxide, which the added thickness mostly repeats.", "note": "This is one small glass. Its step scatters from glass to glass by 0.6 to 1.2 V, depending on the layer, so only the mean of many is a prediction. A state's shares are as the DFT code divides it among the atoms, and another division would give other shares.", "zero_of_the_shifts": "The blank only adds HfO₂ to HfO₂, which should shift nothing, yet its vacuum step lies 0.26 ± 0.05 V from that of the stack with no layer, for an unknown cause. So the zero of these shifts is unsure by about that much, and those from the blank were mostly more negative than the measured ones.", "threshold_shift_of_all_cells_V": {"mean": -0.88, "standard_error": 0.081, "cells": 128, "mean_from_the_stack_with_no_layer": -0.615}, "r2SCAN": {"vacuum_step_hafnia_less_silica_eV": 0.365, "slab_gap_eV": 3.956, "highest_filled_state_shares": {"O": 0.95, "Si": 0.0, "Hf": 0.04, "Ba": 0.0, "Sc": 0.0}, "lowest_empty_state_shares": {"O": 0.71, "Si": 0.28, "Hf": 0.0, "Ba": 0.01, "Sc": 0.0}, "threshold_shift_V": -2.195, "largest_force_left_eV_per_angstrom": 0.303, "dopants": {"Ba": {"effective_coordination_number": 5.94, "oxygen_bond_angstrom": 2.715, "share_of_its_oxygens_on_Si": 0.55, "share_of_its_oxygens_on_Hf": 0.41}, "Sc": {"effective_coordination_number": 5.08, "oxygen_bond_angstrom": 2.098, "share_of_its_oxygens_on_Si": 0.25, "share_of_its_oxygens_on_Hf": 0.7}}, "Si_O_Si_bridges": 43, "oxygens_on_one_Si": 9, "O_O_bonds": 0}, "structure_from_the_learned_potentials": {"cell_angstrom": [10.5, 10.5, 29.0], "elements": "O O Si O O Si O O O O Si Si O Si O O Si Si Si O Si O O O Si Si O O O O Si Si O O O O Si O O O O O Si O Si Si O Si O O O O Si O O O O O O O O Si O Si Si Si O O Si O O O O O Hf O O O O O O Hf Hf Hf Hf O Hf Hf O O O O O O O Hf O Hf O O O O O O Hf O Hf Hf O O Hf O Hf O O O O O Hf Hf Hf O O Hf O O O Hf O O O Hf Hf O O Hf O O O O Hf Hf O O O Ba Sc O O O Ba O Ba Ba Sc O O Sc O O Sc O", "tags": "100111001101111001110010100101000110100000010100001100010110011111110101211221212111122111112222212112211222112221221111111122221112212212112222111111111111111111", "positions_angstrom": [[6.842, 8.15, 12.862], [4.109, 6.675, 7.438], [1.584, 4.051, 7.962], [9.195, 9.791, 12.181], [4.198, 5.822, 10.788], [1.936, 2.801, 10.627], [2.352, 7.379, 5.685], [8.678, 5.124, 7.579], [2.372, 1.58, 9.691], [8.749, 3.318, 12.392], [1.629, 8.667, 6.406], [7.741, 6.893, 12.533], [0.665, 8.374, 13.088], [1.722, 8.455, 9.613], [6.794, 0.281, 12.123], [1.655, 8.47, 8.032], [7.398, 9.168, 8.495], [2.564, 5.693, 10.766], [8.098, 10.469, 11.224], [2.887, 8.406, 14.765], [3.836, 0.393, 6.263], [2.869, 3.189, 7.494], [5.006, 1.841, 12.868], [0.127, 3.354, 7.797], [4.583, 3.273, 12.261], [7.943, 5.652, 6.215], [7.91, 9.407, 5.395], [0.389, 8.783, 10.446], [6.96, 10.434, 7.574], [2.102, 6.92, 9.88], [5.672, 6.67, 7.858], [6.789, 10.482, 5.954], [5.194, 10.15, 5.713], [2.907, 9.522, 9.892], [2.928, 0.562, 14.792], [5.534, 3.272, 6.62], [10.148, 8.491, 11.886], [0.074, 8.82, 5.918], [6.182, 8.06, 8.554], [6.534, 6.389, 6.527], [7.602, 4.289, 5.342], [2.514, 9.981, 6.011], [3.943, 3.288, 6.264], [4.719, 0.594, 10.545], [9.007, 8.393, 6.12], [3.829, 9.741, 14.656], [3.984, 0.674, 7.869], [2.973, 6.073, 6.432], [8.116, 2.613, 7.245], [3.692, 1.853, 5.51], [0.432, 2.707, 11.119], [1.993, 4.27, 9.668], [9.042, 3.619, 8.093], [3.614, 4.779, 5.61], [7.008, 1.477, 5.309], [5.517, 3.68, 10.963], [8.846, 6.849, 5.568], [3.039, 3.061, 11.743], [8.733, 1.291, 10.586], [8.65, 8.45, 7.719], [5.913, 5.393, 8.826], [3.529, 0.446, 9.439], [8.879, 3.639, 9.687], [9.251, 2.761, 11.023], [5.179, 0.419, 12.108], [5.722, 5.225, 10.469], [9.179, 7.165, 11.754], [6.796, 5.958, 11.437], [7.038, 2.917, 6.079], [7.722, 9.506, 10.0], [1.665, 5.462, 7.183], [4.441, 9.813, 13.041], [0.473, 5.951, 23.684], [1.531, 6.027, 19.987], [2.784, 4.375, 19.567], [8.113, 7.692, 21.676], [5.393, 0.697, 21.871], [0.647, 2.484, 16.172], [8.157, 2.44, 23.63], [4.046, 9.411, 20.015], [0.468, 2.451, 23.69], [2.912, 0.596, 19.605], [2.735, 7.714, 19.531], [0.044, 5.912, 18.6], [5.35, 6.006, 18.074], [0.466, 9.454, 23.691], [6.865, 4.191, 23.257], [7.841, 7.691, 19.489], [9.295, 9.384, 19.96], [1.079, 4.134, 18.436], [0.038, 6.673, 15.585], [6.731, 9.353, 19.628], [8.113, 4.189, 21.672], [8.157, 9.437, 23.636], [5.392, 4.196, 21.867], [1.615, 7.702, 23.262], [0.142, 0.699, 21.874], [7.911, 0.538, 19.456], [2.863, 7.708, 21.675], [3.784, 2.502, 19.924], [6.731, 2.222, 19.535], [8.113, 0.688, 21.678], [5.392, 7.7, 21.869], [9.278, 2.474, 19.941], [2.284, 1.386, 16.476], [0.14, 7.701, 21.875], [4.277, 2.447, 22.157], [6.864, 7.692, 23.26], [4.029, 7.684, 17.959], [6.131, 4.087, 18.077], [1.613, 0.701, 23.265], [8.162, 5.936, 23.631], [9.528, 2.446, 22.159], [9.066, 4.313, 17.972], [5.716, 2.445, 23.684], [2.908, 9.453, 23.635], [3.588, 4.935, 17.902], [1.503, 1.518, 18.496], [7.7, 4.079, 19.506], [0.079, 9.348, 18.19], [10.287, 2.564, 18.025], [1.135, 10.006, 16.591], [5.227, 5.742, 15.956], [5.526, 2.101, 17.747], [2.864, 4.2, 21.671], [2.914, 5.952, 23.626], [2.911, 2.455, 23.633], [9.53, 5.946, 22.158], [1.542, 9.504, 19.549], [9.266, 5.98, 20.076], [4.103, 6.008, 20.051], [9.526, 9.448, 22.162], [6.862, 0.692, 23.262], [3.972, 0.562, 17.862], [5.72, 5.945, 23.681], [4.28, 5.948, 22.153], [6.784, 5.948, 19.634], [0.142, 4.196, 21.873], [1.273, 7.499, 17.998], [9.385, 0.631, 17.989], [1.618, 4.199, 23.26], [4.276, 9.449, 22.16], [5.715, 9.445, 23.688], [2.863, 0.706, 21.678], [5.111, 9.584, 15.639], [2.56, 6.098, 16.07], [5.199, 3.849, 15.395], [9.277, 7.603, 17.974], [6.678, 0.426, 17.694], [6.435, 2.454, 15.98], [4.763, 6.984, 13.45], [9.198, 8.961, 15.446], [10.343, 4.787, 13.575], [7.402, 0.264, 14.986], [5.386, 9.283, 17.903], [8.111, 6.176, 13.968], [1.908, 5.511, 12.16], [0.686, 8.648, 15.031], [3.832, 2.761, 16.437], [6.693, 7.62, 17.629], [8.625, 7.207, 15.856], [4.659, 4.307, 13.475]]}, "structure_after_r2SCAN": {"cell_angstrom": [10.5, 10.5, 29.0], "elements": "O O Si O O Si O O O O Si Si O Si O O Si Si Si O Si O O O Si Si O O O O Si Si O O O O Si O O O O O Si O Si Si O Si O O O O Si O O O O O O O O Si O Si Si Si O O Si O O O O O Hf O O O O O O Hf Hf Hf Hf O Hf Hf O O O O O O O Hf O Hf O O O O O O Hf O Hf Hf O O Hf O Hf O O O O O Hf Hf Hf O O Hf O O O Hf O O O Hf Hf O O Hf O O O O Hf Hf O O O Ba Sc O O O Ba O Ba Ba Sc O O Sc O O Sc O", "tags": "100111001101111001110010100101000110100000010100001100010110011111110101211221212111122111112222212112211222112221221111111122221112212212112222111111111111111111", "positions_angstrom": [[6.811, 8.342, 12.54], [4.109, 6.675, 7.438], [1.584, 4.051, 7.962], [9.284, 9.776, 12.188], [4.132, 5.807, 10.69], [1.937, 2.787, 10.632], [2.352, 7.379, 5.685], [8.678, 5.124, 7.579], [2.345, 1.559, 9.685], [8.664, 3.013, 12.36], [1.629, 8.667, 6.406], [7.646, 7.023, 12.365], [0.662, 8.12, 13.099], [1.746, 8.476, 9.618], [6.931, 0.428, 11.958], [1.655, 8.47, 8.032], [7.398, 9.168, 8.495], [2.505, 5.664, 10.747], [8.231, 10.425, 11.163], [2.953, 8.827, 14.506], [3.836, 0.393, 6.263], [2.869, 3.189, 7.494], [5.208, 1.988, 12.753], [0.127, 3.354, 7.797], [4.614, 3.354, 12.167], [7.943, 5.652, 6.215], [7.91, 9.407, 5.395], [0.441, 8.826, 10.477], [6.96, 10.434, 7.574], [2.057, 6.93, 9.909], [5.672, 6.67, 7.858], [6.789, 10.482, 5.954], [5.194, 10.15, 5.713], [2.969, 9.52, 9.883], [3.006, 1.01, 14.264], [5.534, 3.272, 6.62], [10.19, 8.435, 11.898], [0.074, 8.82, 5.918], [6.182, 8.06, 8.554], [6.534, 6.389, 6.527], [7.602, 4.289, 5.342], [2.514, 9.981, 6.011], [3.943, 3.288, 6.264], [4.82, 0.745, 10.377], [9.007, 8.393, 6.12], [3.873, 10.154, 14.31], [3.984, 0.674, 7.869], [2.973, 6.073, 6.432], [8.116, 2.613, 7.245], [3.692, 1.853, 5.51], [0.437, 2.725, 11.117], [1.977, 4.259, 9.651], [9.042, 3.619, 8.093], [3.614, 4.779, 5.61], [7.008, 1.477, 5.309], [5.509, 3.682, 10.825], [8.846, 6.849, 5.568], [3.07, 3.027, 11.708], [8.943, 1.161, 10.416], [8.65, 8.45, 7.719], [5.913, 5.393, 8.826], [3.543, 0.469, 9.427], [8.874, 3.599, 9.688], [9.275, 2.641, 10.968], [5.331, 0.606, 11.921], [5.67, 5.236, 10.43], [9.135, 7.184, 11.646], [6.741, 6.009, 11.346], [7.038, 2.917, 6.079], [7.789, 9.437, 9.988], [1.665, 5.462, 7.183], [4.446, 10.018, 12.702], [0.418, 6.575, 23.003], [1.449, 6.715, 19.188], [2.692, 5.027, 18.901], [8.058, 8.316, 20.994], [5.338, 1.321, 21.189], [0.719, 3.187, 15.469], [8.103, 3.064, 22.948], [3.986, 10.065, 19.348], [0.413, 3.075, 23.008], [2.807, 1.206, 18.953], [2.643, 8.367, 18.821], [-0.007, 6.532, 17.776], [5.203, 6.667, 17.4], [0.411, 10.078, 23.009], [6.811, 4.815, 22.576], [7.752, 8.249, 18.908], [9.254, 10.107, 19.314], [1.003, 4.706, 17.791], [-0.175, 6.693, 15.593], [6.697, 9.93, 19.036], [8.059, 4.813, 20.99], [8.103, 10.061, 22.954], [5.338, 4.82, 21.186], [1.56, 8.326, 22.58], [0.088, 1.323, 21.192], [7.848, 1.173, 18.838], [2.808, 8.332, 20.993], [3.752, 3.126, 19.186], [6.692, 2.918, 18.934], [8.058, 1.312, 20.996], [5.338, 8.324, 21.188], [9.264, 3.07, 19.255], [2.297, 1.921, 15.856], [0.086, 8.325, 21.193], [4.223, 3.071, 21.475], [6.809, 8.316, 22.579], [4.021, 8.359, 17.38], [6.029, 4.742, 17.317], [1.558, 1.325, 22.583], [8.108, 6.56, 22.949], [9.474, 3.07, 21.477], [8.951, 4.858, 17.253], [5.662, 3.069, 23.003], [2.854, 10.077, 22.953], [3.445, 5.605, 17.225], [1.396, 2.11, 17.838], [7.659, 4.762, 18.836], [-0.054, 10.006, 17.544], [10.21, 3.177, 17.374], [1.14, 10.659, 15.994], [5.096, 6.409, 15.343], [5.433, 2.71, 17.243], [2.809, 4.824, 20.99], [2.859, 6.576, 22.944], [2.856, 3.079, 22.952], [9.476, 6.57, 21.477], [1.46, 10.115, 18.885], [9.175, 6.468, 19.355], [4.008, 6.619, 19.378], [9.472, 10.072, 21.48], [6.807, 1.316, 22.58], [3.87, 1.168, 17.212], [5.665, 6.569, 23.0], [4.226, 6.572, 21.471], [6.649, 6.552, 18.983], [0.088, 4.82, 21.192], [1.212, 8.236, 17.158], [9.254, 1.272, 17.24], [1.563, 4.823, 22.578], [4.221, 10.073, 21.478], [5.661, 10.069, 23.006], [2.809, 1.33, 20.996], [5.195, 10.156, 15.226], [2.36, 5.548, 15.119], [5.539, 4.504, 15.033], [9.226, 8.231, 17.525], [6.566, 1.045, 17.212], [6.585, 2.971, 15.556], [4.593, 7.382, 13.042], [9.416, 9.324, 15.239], [9.972, 4.834, 13.502], [7.676, 0.865, 14.73], [5.329, 9.904, 17.357], [7.907, 6.356, 13.837], [1.835, 5.414, 12.129], [0.936, 8.781, 15.03], [3.879, 3.388, 15.806], [6.727, 8.172, 16.944], [8.463, 7.688, 15.568], [4.66, 4.557, 13.198]]}, "run_times": ["melt and quench of 2 cells with the learned potential PET-MAD, 64 runs (162 atoms): 1,989 to 7,762 s each on 4 vCPUs (AMD EPYC, Intel Xeon).", "r²SCAN relaxation, 128 runs (162 atoms): 109 to 644 s each on 16 vCPUs (AMD EPYC, Intel Xeon).", "HSE06 single point, 4 runs (162 atoms): 524 to 730 s each on 16 vCPUs (AMD EPYC)."]}